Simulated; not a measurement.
{"formula": "TlPuSe4", "space_group": "P4/nbm", "property": "magnetic ground state among collinear orders", "method": {"name": "r²SCAN+rVV10", "program": "dft", "known_error": "On compounds of Ce, Yb and the actinides in our tests, it told rightly whether a magnet has a net moment or is an antiferromagnet in 29 of 41, and gave moments to 30 of 43 that have no magnetic order."}, "notes": ["The moments are spins alone, and a site's is that within a sphere whose radius is about 0.4 of its atom's shortest bond.", "The values with spin–orbit coupling rest on a further run, with no atom moved and the spins started along c. All the others leave it out. A small change in an actinide's spin doesn't show that the coupling matters little.", "A partly filled 5f shell has several states in r²SCAN, and a calculation can end in one that is up to 0.1 eV per atom above the lowest, with another gap and another ranking of the magnetic orders.", "The moments on plutonium are the spins alone, without the orbital moment, which opposes the spin and is usually as large or larger. The real moments on plutonium, and their order, may be quite different, or they may vanish. With five 5f electrons plutonium's real moment is about 1 μB at most, and with six it is zero, so a larger spin here doesn't mean a larger real moment.", "r²SCAN puts the filled 5f levels of plutonium too high and the empty ones too low, so the real gap may be much wider than r²SCAN's.", "The ground state's band edges weren't searched for again with spin–orbit coupling, so its gap with that may be too wide. The ground state's two gaps alone don't show whether spin–orbit coupling has inverted the bands.", "With spin–orbit coupling a gap in r²SCAN+rVV10 is usually too narrow, unless the bands are inverted, so it needn't be nearer the real one than the gap without."], "caution": "Some of these results are doubtful; see the notes after them.", "values": {"magnetic_order": "antiferromagnetic", "kind_of_order_is_decided_in_this_method": false, "net_moment_μB_per_formula_unit": 0.0, "site_moments_μB": {"Pu": [4.8, -4.8], "Se": [0.05, -0.05, 0.0]}, "with_spin_orbit": {"sizes_of_spin_moments_μB": {"Pu": 4.62}}, "without_it_on_the_same_k_points": {"sizes_of_spin_moments_μB": {"Pu": 4.8}}, "list_of_orders": [{"order": "the ground state's order (spins opposed in half of the Pu–Pu pairs at 4.45 Å, all at 6.29 Å and all at 8.22 Å)", "energy_meV_per_magnetic_atom": -108}, {"order": "spins opposed in half of the Pu–Pu pairs at 4.45 Å, all at 6.29 Å and none at 8.22 Å", "energy_meV_per_magnetic_atom": -107}, {"order": "spins opposed in none of the Pu–Pu pairs at 4.45 Å, none at 6.29 Å and all at 8.22 Å", "energy_meV_per_magnetic_atom": -99}, {"order": "spins opposed in half of the Pu–Pu pairs at 4.45 Å, half at 6.29 Å and all at 8.22 Å", "energy_meV_per_magnetic_atom": -97}, {"order": "spins opposed in all of the Pu–Pu pairs at 4.45 Å, none at 6.29 Å and all at 8.22 Å", "energy_meV_per_magnetic_atom": -96}, {"order": "parallel spins", "energy_meV_per_magnetic_atom": 0}]}, "structure": {"origin_choice": 2, "cell": {"a": 6.286, "c": 8.224}, "sites": [["Tl", "2a", 0.25, 0.25, 0], ["Pu", "2b", 0.25, 0.25, 0.5], ["Se", "8m", 0.1151, 0.8849, 0.2882]], "relaxed_in": "r²SCAN+rVV10", "starting_structure": "a calculated one from the Alexandria database"}, "ground_state": {"method": "r²SCAN+rVV10", "program": "dft", "energy_above_hull_meV_per_atom": 21}, "notes_on_the_results": {"notes": ["By their coarse meshes of k-points, the list's energies can be several meV off.", "The magnetic order is undecided, since the states that were compared may fill their orbitals differently. The values are for the one that ends lowest. Spins are opposed in half of the Pu–Pu pairs at 4.44 Å and in all at 6.29 Å. The spins form alternating (111) layers, 3.9 Å apart.", "This is the lowest state found from eight collinear starts. The list's distances and energies, per Pu, are from rougher runs with fewer k-points, on the structure relaxed from parallel spins. With the two compared states relaxed and with the full k-points, this state lies 105 meV per Pu below parallel spins. The list leaves out further states, from −97 up.", "Started afresh as the opposed orders were, parallel spins lie at −100 meV per Pu too, with another filling of the orbitals. So the differences from parallel spins in the list aren't couplings of the spins, and the order is in doubt."]}}